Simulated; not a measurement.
{"material": "P2₁/m TaS₃(10-1) on C2/m TaTe₂(20-1)", "family": "joints between two conductors", "design": {"substrate": "TaTe2", "film": "TaS3", "fit": 1}, "method": "One abrupt interface between two stoichiometric slabs in vacuum, at 0 K, with the film strained to the substrate. Indices are on the axes of each space group's standard setting. Each crystal was relaxed beforehand in r²SCAN+rVV10 in VASP. The learned potential PET-MAD ranked its faces and endings, and with D3 chose the arrangement, and but for magnetic metals and some other magnets set the film's thinning and inner displacements and each slab's far face, which DFT holds as they are. r²SCAN+rVV10 in our DFT code (PAW, 480 eV, dipole correction) relaxed up to 6 Å on each side of the interface, and the same atoms of each slab alone, for up to three pairs of endings. The values are those of the pair with the highest work of separation less the cost of its two cuts, which is the potential's less what the bare slabs gain in DFT.", "check_against_measurements": {"summary": "The works were compared with published values for 30 pairs. The 6 pairs of solid elements, whose values rest on estimated surface energies, were 0.27 J/m² off (root mean square), but the 24 of a metal on a carbide, nitride or boride, mostly measured as liquid drops and then raised by 28% (the median by which the solid metals' calculated surface energies exceed their liquids' measured surface tensions), were 1.3 J/m² too high on average, and their differences hardly beat predicting none (1.15 against 1.26 J/m²). The work functions of 41 faces, nearly all of elements, were 0.31 eV off, and 0.11 eV too low on average. Works between other compounds, and the distance, are unchecked. About a fifth of the library was added after this comparison: most of its magnets, ordered alloys and semimetals, every crystal of over 24 atoms, and those with Pr, Nd or a noble gas.", "properties": {"work of separation": {"bar": "missed, with an error in a change of 1.18 J/m², against a bar of 0.45 and 1.44 for predicting no change", "least_change_taken_as_resolved": "1.45 J/m²"}, "contact potential": {"bar": "missed, with an error in a change of 0.41 eV, against a bar of 0.30 and 0.82 for predicting no change", "least_change_taken_as_resolved": "0.45 eV"}}}, "warnings": ["Nothing tests how far the two crystals would react in time, or whether this interface could be grown. Other faces, endings or oxygen contents can give very different values."], "substrate": {"formula": "TaTe2", "space_group": "C2/m", "lattice_lengths_A": [14.91, 3.671, 9.456], "face": "(20-1)", "cells_in_the_ending": 1, "outer_planes_before_relaxing": "Te₂, Te at 0.6 Å, Ta₃ at 2.0 Å", "on_the_relaxed_bare_face": "each element's outermost atom lies at a depth of 0.0 Å for Te and 2.0 Å for Ta", "bare_work_function_eV": 4.99}, "film": {"formula": "TaS3", "space_group": "P2_1/m", "lattice_lengths_A": [9.538, 3.348, 14.719], "face": "(10-1)", "cells_in_the_ending": 1, "outer_planes_before_relaxing": "S, S₃ at 0.7 Å, S at 1.0 Å, S at 1.4 Å", "on_the_relaxed_bare_face": "each element's outermost atom lies at a depth of 0.0 Å for S and 1.9 Å for Ta", "note": "The lattice lengths are the unstrained crystal's, and the bare levels the strained film's.", "bare_work_function_eV": 4.93}, "fit": "3 cells of TaS₃(10-1) on 4 of TaTe₂(20-1), with [010] along [1-12], in 142.1 Å² and 216 atoms; the film is strained by −0.7% and −4.7% in the plane and +1.9% along its normal", "values": {"work_of_separation_J_per_m2": 0.32, "shortest_distance_across_A": 3.23, "contact_potential_eV": -0.06}, "standard_errors": {}, "definitions": {"work_of_separation_J_per_m2": "The energy to part the interface into two relaxed slabs, with the film still strained.", "shortest_distance_across_A": "The shortest distance between an atom of the substrate and one of the film.", "contact_potential_eV": "The film's work function less the substrate's, on the bare faces that join."}, "search": ["the learned potential PET-MAD, with D3's dispersion, relaxed 32 placings, and has a work of separation of 0.35 J/m² for this one", "TaTe₂ ends, before relaxing and in one cell of its face, in Te₂, Te at 0.6 Å, Ta₃ at 2.0 Å", "TaS₃ ends, before relaxing and in one cell of its face, in S, S₃ at 0.7 Å, S at 1.0 Å, S at 1.4 Å"], "other_endings": [], "bonding": "shortest distance across 3.23 Å (S–Te, the film's atom first); contacts within 1.17 times their covalent radii and 0.7 Å of both atoms' shortest: none", "structure": {"cell_A": [[-1.835, 9.676, 0.0], [-14.684, 0.0, 0.0], [0.0, 0.0, 43.2]], "symbols": "Te Te Te Ta Ta Ta Te Te Te Te Te Te Ta Ta Ta Te Te Te Te Te Te Ta Ta Ta Te Te Te Te Te Te Ta Ta Ta Te Te Te Te Te Te Ta Ta Ta Te Te Te Te Te Te Ta Ta Ta Te Te Te Te Te Te Ta Ta Ta Te Te Te Te Te Te Ta Ta Ta Te Te Te S S S S S S Ta Ta Ta S S S S S S Ta Ta Ta S S S S S S S S S S S S Ta Ta Ta S S S S S S Ta Ta Ta S S S S S S S S S S S S Ta Ta Ta S S S S S S Ta Ta Ta S S S S S S S S S S S S Ta Ta Ta S S S S S S Ta Ta Ta S S S S S S S S S S S S Ta Ta Ta S S S S S S Ta Ta Ta S S S S S S S S S S S S Ta Ta Ta S S S S S S Ta Ta Ta S S S S S S", "substrate_atoms": 72, "positions_from_the_learned_potential_A": [[-7.35, 8.56, 6.67], [-9.19, 5.48, 6.71], [-7.35, 2.15, 7.17], [-9.18, 9.24, 8.58], [-7.35, 6.46, 8.64], [-9.19, 3.7, 8.7], [-9.19, 1.12, 10.08], [-9.18, 7.43, 10.55], [-7.35, 4.38, 10.61], [-7.31, 2.07, 13.53], [-7.36, 8.65, 13.36], [-9.18, 5.38, 13.95], [-9.19, 2.82, 15.42], [-11.25, 0.03, 15.42], [-7.34, 6.93, 15.43], [-7.34, 4.35, 16.92], [-9.15, 0.91, 17.24], [-9.11, 7.61, 17.42], [-3.68, 8.56, 6.67], [-5.51, 5.48, 6.71], [-3.68, 2.15, 7.17], [-5.51, 9.24, 8.58], [-3.68, 6.46, 8.64], [-5.51, 3.7, 8.7], [-5.52, 1.12, 10.08], [-5.51, 7.43, 10.55], [-3.68, 4.38, 10.61], [-3.7, 2.06, 13.42], [-3.65, 8.78, 13.66], [-5.63, 5.32, 13.8], [-5.44, 2.82, 15.41], [-8.88, 9.66, 15.44], [-3.95, 6.75, 15.35], [-3.66, 4.33, 16.98], [-5.49, 1.09, 17.46], [-5.53, 7.64, 17.38], [-14.69, 8.56, 6.67], [-1.84, 5.48, 6.71], [-14.69, 2.15, 7.17], [-1.84, 9.24, 8.58], [-14.69, 6.46, 8.64], [-1.84, 3.7, 8.7], [-1.85, 1.12, 10.08], [-1.84, 7.43, 10.55], [-14.69, 4.38, 10.61], [-14.66, 2.17, 13.47], [-14.66, 8.71, 13.33], [-1.85, 5.42, 13.93], [-1.94, 2.85, 15.34], [-3.94, 0.0, 15.4], [-14.55, 6.95, 15.35], [-14.66, 4.39, 16.74], [-1.8, 0.93, 17.15], [-1.86, 7.58, 17.06], [-11.02, 8.56, 6.67], [-12.86, 5.48, 6.71], [-11.02, 2.15, 7.17], [-12.85, 9.24, 8.58], [-11.02, 6.46, 8.64], [-12.86, 3.7, 8.7], [-12.86, 1.12, 10.08], [-12.85, 7.43, 10.55], [-11.02, 4.38, 10.61], [-10.96, 2.08, 13.44], [-10.98, 8.78, 13.65], [-12.76, 5.36, 13.92], [-12.75, 2.79, 15.36], [-14.32, 0.14, 15.39], [-10.94, 6.89, 15.5], [-11.0, 4.34, 16.97], [-12.8, 1.12, 17.48], [-12.86, 7.6, 17.38], [-3.98, 0.23, 36.53], [-14.95, 9.41, 35.77], [-10.63, 0.33, 35.77], [-1.74, 2.37, 35.7], [-8.51, 0.78, 35.54], [-7.32, 9.59, 35.13], [-4.01, 1.88, 34.65], [-14.7, 1.07, 34.48], [-11.24, 8.59, 34.11], [-13.58, 8.06, 33.32], [-2.45, 0.51, 33.31], [-9.02, 9.09, 32.97], [-15.0, 2.7, 32.59], [-5.07, 1.62, 32.28], [-9.81, 0.51, 32.24], [-13.99, 9.64, 31.45], [-7.49, 1.05, 31.08], [-3.51, 0.25, 30.94], [-2.04, 2.22, 30.45], [-14.88, 7.77, 30.04], [-7.6, 9.43, 29.86], [-12.78, 8.22, 29.79], [-10.29, 8.82, 29.77], [-3.57, 1.92, 29.07], [-0.84, 0.9, 27.38], [-10.01, 0.45, 26.68], [-7.54, 1.05, 26.65], [-14.54, 9.52, 26.58], [-5.43, 1.49, 26.41], [-2.36, 0.6, 26.0], [-0.89, 2.56, 25.51], [-12.81, 8.23, 25.37], [-8.16, 9.3, 25.0], [-10.49, 8.77, 24.2], [-14.01, 1.2, 24.19], [-4.09, 0.11, 23.85], [-11.29, 0.19, 23.48], [-1.96, 2.31, 23.15], [-6.73, 1.22, 23.13], [-9.07, 0.69, 22.33], [-4.39, 1.75, 21.96], [-0.39, 0.95, 21.83], [-14.82, 9.36, 21.37], [-11.79, 8.5, 20.9], [-2.65, 0.44, 20.76], [-9.68, 8.95, 20.69], [-7.19, 9.52, 20.68], [-15.12, 2.58, 19.94], [-4.59, 3.46, 36.53], [-13.72, 2.96, 35.77], [-11.24, 3.56, 35.77], [-2.36, 5.6, 35.7], [-9.13, 4.01, 35.54], [-6.1, 3.14, 35.13], [-4.62, 5.11, 34.65], [-15.31, 4.3, 34.48], [-10.02, 2.14, 34.11], [-12.36, 1.61, 33.32], [-3.06, 3.73, 33.31], [-7.79, 2.64, 32.97], [-15.61, 5.93, 32.59], [-5.68, 4.85, 32.28], [-10.43, 3.73, 32.24], [-12.76, 3.19, 31.45], [-8.1, 4.27, 31.08], [-4.12, 3.48, 30.94], [-2.66, 5.45, 30.45], [-13.65, 1.32, 30.04], [-6.37, 2.98, 29.86], [-11.56, 1.77, 29.79], [-9.07, 2.37, 29.77], [-4.19, 5.15, 29.07], [-1.45, 4.12, 27.38], [-10.62, 3.67, 26.68], [-8.15, 4.28, 26.65], [-13.32, 3.07, 26.58], [-6.04, 4.71, 26.41], [-2.97, 3.82, 26.0], [-1.5, 5.79, 25.51], [-11.59, 1.78, 25.37], [-6.93, 2.85, 25.0], [-9.27, 2.32, 24.2], [-14.63, 4.42, 24.18], [-4.7, 3.34, 23.85], [-11.9, 3.41, 23.48], [-2.56, 5.53, 23.15], [-7.34, 4.44, 23.12], [-9.69, 3.91, 22.32], [-5.0, 4.97, 21.95], [-1.0, 4.16, 21.82], [-13.6, 2.91, 21.33], [-10.57, 2.05, 20.89], [-3.26, 3.67, 20.76], [-8.47, 2.49, 20.66], [-5.97, 3.08, 20.65], [-15.73, 5.8, 19.95], [-5.2, 6.68, 36.53], [-14.33, 6.19, 35.77], [-11.85, 6.78, 35.77], [-2.97, 8.83, 35.7], [-9.74, 7.23, 35.54], [-6.71, 6.36, 35.13], [-5.24, 8.33, 34.65], [-15.92, 7.52, 34.48], [-10.63, 5.37, 34.11], [-12.97, 4.83, 33.32], [-3.67, 6.96, 33.31], [-8.4, 5.87, 32.97], [-16.22, 9.15, 32.59], [-6.29, 8.07, 32.28], [-11.04, 6.96, 32.24], [-13.38, 6.42, 31.45], [-8.71, 7.5, 31.08], [-4.73, 6.71, 30.94], [-3.27, 8.67, 30.45], [-14.27, 4.55, 30.04], [-6.98, 6.2, 29.86], [-12.17, 5.0, 29.79], [-9.68, 5.6, 29.77], [-4.8, 8.37, 29.07], [-2.06, 7.35, 27.38], [-11.23, 6.9, 26.68], [-8.76, 7.5, 26.65], [-13.93, 6.29, 26.58], [-6.65, 7.94, 26.41], [-3.58, 7.05, 26.0], [-2.11, 9.01, 25.51], [-12.2, 5.01, 25.37], [-7.54, 6.08, 25.0], [-9.88, 5.54, 24.2], [-15.24, 7.65, 24.19], [-5.31, 6.56, 23.85], [-12.51, 6.64, 23.48], [-3.17, 8.75, 23.15], [-7.95, 7.66, 23.13], [-10.29, 7.13, 22.33], [-5.6, 8.19, 21.97], [-1.61, 7.38, 21.83], [-14.2, 6.13, 21.33], [-11.18, 5.28, 20.89], [-3.86, 6.89, 20.76], [-9.09, 5.71, 20.65], [-6.58, 6.31, 20.65], [-16.34, 9.04, 19.99]], "relaxed_positions_A": [[-7.35, 8.56, 6.67], [-9.19, 5.48, 6.71], [-7.35, 2.15, 7.17], [-9.18, 9.24, 8.58], [-7.35, 6.46, 8.64], [-9.19, 3.7, 8.7], [-9.19, 1.12, 10.08], [-9.18, 7.43, 10.55], [-7.35, 4.38, 10.61], [-7.34, 1.99, 13.48], [-7.37, 8.55, 13.36], [-9.19, 5.31, 13.98], [-9.17, 2.78, 15.39], [-11.36, -0.04, 15.45], [-7.35, 6.85, 15.45], [-7.34, 4.31, 16.93], [-9.18, 0.91, 17.24], [-9.13, 7.57, 17.44], [-3.68, 8.56, 6.67], [-5.51, 5.48, 6.71], [-3.68, 2.15, 7.17], [-5.51, 9.24, 8.58], [-3.68, 6.46, 8.64], [-5.51, 3.7, 8.7], [-5.52, 1.12, 10.08], [-5.51, 7.43, 10.55], [-3.68, 4.38, 10.61], [-3.7, 2.01, 13.46], [-3.68, 8.71, 13.64], [-5.57, 5.26, 13.91], [-5.52, 2.74, 15.38], [-8.84, 9.62, 15.45], [-3.83, 6.78, 15.41], [-3.68, 4.28, 16.91], [-5.5, 1.07, 17.51], [-5.53, 7.58, 17.41], [-14.69, 8.56, 6.67], [-1.84, 5.48, 6.71], [-14.69, 2.15, 7.17], [-1.84, 9.24, 8.58], [-14.69, 6.46, 8.64], [-1.84, 3.7, 8.7], [-1.85, 1.12, 10.08], [-1.84, 7.43, 10.55], [-14.69, 4.38, 10.61], [-14.65, 2.05, 13.44], [-14.68, 8.59, 13.34], [-1.85, 5.34, 13.92], [-1.83, 2.81, 15.33], [-4.03, -0.07, 15.42], [-14.63, 6.86, 15.41], [-14.67, 4.33, 16.83], [-1.83, 0.92, 17.15], [-1.88, 7.54, 17.21], [-11.02, 8.56, 6.67], [-12.86, 5.48, 6.71], [-11.02, 2.15, 7.17], [-12.85, 9.24, 8.58], [-11.02, 6.46, 8.64], [-12.86, 3.7, 8.7], [-12.86, 1.12, 10.08], [-12.85, 7.43, 10.55], [-11.02, 4.38, 10.61], [-11.0, 2.0, 13.47], [-11.01, 8.67, 13.69], [-12.8, 5.3, 13.96], [-12.82, 2.76, 15.37], [-14.31, 0.01, 15.4], [-10.98, 6.83, 15.55], [-11.0, 4.27, 16.94], [-12.85, 1.08, 17.51], [-12.89, 7.55, 17.42], [-3.99, 0.23, 36.61], [-14.95, 9.41, 35.85], [-10.64, 0.33, 35.86], [-1.75, 2.37, 35.78], [-8.52, 0.78, 35.62], [-7.33, 9.58, 35.21], [-4.02, 1.88, 34.73], [-14.71, 1.07, 34.57], [-11.25, 8.59, 34.2], [-13.59, 8.05, 33.4], [-2.46, 0.5, 33.39], [-9.02, 9.09, 33.05], [-15.01, 2.7, 32.67], [-5.07, 1.62, 32.36], [-9.82, 0.5, 32.32], [-13.99, 9.64, 31.54], [-7.5, 1.04, 31.16], [-3.52, 0.25, 31.02], [-2.05, 2.22, 30.53], [-14.88, 7.77, 30.12], [-7.6, 9.43, 29.95], [-12.79, 8.22, 29.87], [-10.3, 8.82, 29.85], [-3.58, 1.92, 29.16], [-0.84, 0.89, 27.46], [-10.01, 0.44, 26.76], [-7.54, 1.05, 26.74], [-14.55, 9.51, 26.67], [-5.43, 1.48, 26.49], [-2.37, 0.59, 26.08], [-0.9, 2.56, 25.6], [-12.82, 8.23, 25.45], [-8.16, 9.3, 25.08], [-10.5, 8.76, 24.26], [-14.01, 1.2, 24.26], [-4.09, 0.12, 23.95], [-11.3, 0.18, 23.56], [-1.97, 2.31, 23.24], [-6.73, 1.21, 23.2], [-9.08, 0.69, 22.38], [-4.39, 1.74, 22.06], [-0.4, 0.96, 21.91], [-14.82, 9.37, 21.45], [-11.81, 8.5, 20.98], [-2.66, 0.44, 20.85], [-9.65, 8.95, 20.77], [-7.2, 9.52, 20.78], [-15.14, 2.59, 20.02], [-4.6, 3.45, 36.61], [-13.73, 2.96, 35.85], [-11.25, 3.55, 35.86], [-2.36, 5.6, 35.78], [-9.13, 4.0, 35.62], [-6.1, 3.13, 35.21], [-4.63, 5.1, 34.73], [-15.32, 4.29, 34.57], [-10.02, 2.14, 34.2], [-12.37, 1.6, 33.4], [-3.07, 3.73, 33.39], [-7.8, 2.64, 33.05], [-15.62, 5.92, 32.67], [-5.69, 4.84, 32.36], [-10.43, 3.73, 32.32], [-12.77, 3.19, 31.54], [-8.11, 4.27, 31.16], [-4.13, 3.48, 31.02], [-2.66, 5.44, 30.53], [-13.66, 1.32, 30.12], [-6.38, 2.97, 29.95], [-11.57, 1.77, 29.87], [-9.07, 2.37, 29.85], [-4.19, 5.14, 29.16], [-1.45, 4.12, 27.46], [-10.63, 3.67, 26.76], [-8.15, 4.27, 26.74], [-13.33, 3.06, 26.67], [-6.04, 4.71, 26.49], [-2.98, 3.82, 26.08], [-1.51, 5.78, 25.6], [-11.6, 1.78, 25.45], [-6.94, 2.85, 25.08], [-9.28, 2.32, 24.27], [-14.63, 4.42, 24.26], [-4.7, 3.35, 23.94], [-11.91, 3.4, 23.55], [-2.57, 5.53, 23.24], [-7.34, 4.44, 23.2], [-9.69, 3.9, 22.37], [-5.0, 4.97, 22.05], [-1.01, 4.17, 21.9], [-13.6, 2.92, 21.39], [-10.59, 2.04, 20.97], [-3.27, 3.66, 20.84], [-8.43, 2.49, 20.75], [-5.97, 3.07, 20.74], [-15.73, 5.81, 20.03], [-5.21, 6.68, 36.61], [-14.34, 6.18, 35.85], [-11.86, 6.78, 35.86], [-2.98, 8.82, 35.78], [-9.75, 7.23, 35.62], [-6.71, 6.36, 35.21], [-5.24, 8.33, 34.73], [-15.93, 7.52, 34.57], [-10.64, 5.36, 34.2], [-12.98, 4.83, 33.4], [-3.68, 6.95, 33.39], [-8.41, 5.86, 33.05], [-16.23, 9.15, 32.67], [-6.3, 8.07, 32.36], [-11.05, 6.95, 32.32], [-13.38, 6.41, 31.54], [-8.72, 7.49, 31.16], [-4.74, 6.7, 31.02], [-3.27, 8.67, 30.53], [-14.27, 4.54, 30.12], [-6.99, 6.2, 29.95], [-12.18, 4.99, 29.87], [-9.69, 5.59, 29.85], [-4.81, 8.37, 29.16], [-2.07, 7.34, 27.46], [-11.24, 6.89, 26.76], [-8.77, 7.5, 26.74], [-13.94, 6.29, 26.67], [-6.66, 7.93, 26.49], [-3.59, 7.04, 26.08], [-2.12, 9.01, 25.6], [-12.21, 5.0, 25.45], [-7.55, 6.07, 25.08], [-9.89, 5.54, 24.26], [-15.24, 7.64, 24.27], [-5.31, 6.56, 23.94], [-12.52, 6.63, 23.55], [-3.18, 8.76, 23.24], [-7.95, 7.66, 23.2], [-10.3, 7.13, 22.37], [-5.6, 8.19, 22.07], [-1.61, 7.38, 21.9], [-14.2, 6.14, 21.42], [-11.2, 5.27, 20.96], [-3.88, 6.89, 20.84], [-9.05, 5.71, 20.75], [-6.59, 6.3, 20.75], [-16.35, 9.05, 20.06]], "largest_force_eV_per_A": 0.075}, "run_times": ["structure search with the learned potential PET-MAD and D3 (216 atoms): 362 s on 16 vCPUs (AMD EPYC).", "r²SCAN+rVV10 relaxation of a slab in our DFT code, 3 runs (72 to 216 atoms): 244 to 1,995 s each on 16 vCPUs (Intel Xeon).", "r²SCAN+rVV10 single point of a slab in our DFT code, 3 runs (72 to 216 atoms): 76 to 651 s each on 16 vCPUs (Intel Xeon)."]}